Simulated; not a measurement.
{"formula": "YOF", "space_group": "Pnma", "property": "Raman spectrum", "method": {"name": "harmonic modes at Γ, from force constants, Born charges and Raman tensors by perturbation theory in r²SCAN, with Placzek's formula for a powder's areas at 532 nm and 300 K, off resonance", "program": "The DFT code, with our own scripts for the modes, their symmetries and their areas", "known_error": "In our tests on 40 insulators, half of 110 measured Raman lines were met within 1.4%, and nine in ten within 7%; the line of largest area was the one that is measured strongest in 8 of 10 crystals (whose spectra we took from memory), and no efficiency was set against a measured one."}, "notes": ["Strongest means of largest area. Widths aren't calculated, and a narrow line may stand taller.", "Only a few kinds of bond are examined in naming a mode's motion, so it may also stretch others.", "The remaining notes are on the crystal's structure and ground state.", "The gap in r²SCAN is typically 20 to 30% too narrow, by our tests."], "caution": "Some of these results are doubtful; see the notes after them.", "structure": {"cell": {"a": 10.961, "b": 3.697, "c": 4.064}, "sites": [["Y", "4c", 0.1014, 0.25, 0.2467], ["O", "4c", 0.0165, 0.25, 0.7449], ["F", "4c", 0.2736, 0.25, 0.5884]], "relaxed_in": "r²SCAN", "starting_structure": "a calculated one from the Alexandria database"}, "values": {"lines_allowed_by_symmetry": 18, "strongest_line_cm-1": 259, "strongest_line_percent_of_area": 22, "strongest_line_efficiency_1e-9_per_cm_per_sr": 38, "total_efficiency_1e-9_per_cm_per_sr": 170, "lines": [{"frequency_cm-1": 82, "symmetry": "Ag", "area_percent_of_strongest": 11, "kinetic_energy_and_motion": "F 95%"}, {"frequency_cm-1": 133, "symmetry": "B3g", "area_percent_of_strongest": 1, "kinetic_energy_and_motion": "Y 65%, F 34%"}, {"frequency_cm-1": 165, "symmetry": "B1g", "area_percent_of_strongest": 15, "kinetic_energy_and_motion": "Y 98%"}, {"frequency_cm-1": 176, "symmetry": "Ag", "area_percent_of_strongest": 2, "kinetic_energy_and_motion": "Y 91%"}, {"frequency_cm-1": 188, "symmetry": "B2g", "area_percent_of_strongest": 16, "kinetic_energy_and_motion": "Y 94%"}, {"frequency_cm-1": 212, "symmetry": "B3g", "area_percent_of_strongest": 24, "kinetic_energy_and_motion": "F 66%, Y 34%; stretches Y–F"}, {"frequency_cm-1": 215, "symmetry": "B2g", "area_percent_of_strongest": "<1", "kinetic_energy_and_motion": "Y 66%, F 34%"}, {"frequency_cm-1": 248, "symmetry": "B2g", "area_percent_of_strongest": 7, "kinetic_energy_and_motion": "F 77%, Y 17%"}, {"frequency_cm-1": 259, "symmetry": "Ag", "area_percent_of_strongest": 100, "kinetic_energy_and_motion": "F 64%, O 32%; stretches Y–F"}, {"frequency_cm-1": 288, "symmetry": "Ag", "area_percent_of_strongest": 74, "kinetic_energy_and_motion": "Y 98%"}, {"frequency_cm-1": 295, "symmetry": "B1g", "area_percent_of_strongest": 3, "kinetic_energy_and_motion": "F 99%; stretches Y–F"}, {"frequency_cm-1": 372, "symmetry": "B2g", "area_percent_of_strongest": "<1", "kinetic_energy_and_motion": "O 87%; stretches Y–O"}, {"frequency_cm-1": 411, "symmetry": "Ag", "area_percent_of_strongest": 82, "kinetic_energy_and_motion": "O 67%, F 32%"}, {"frequency_cm-1": 468, "symmetry": "B2g", "area_percent_of_strongest": 2, "kinetic_energy_and_motion": "F 74%, Y 18%; stretches Y–F"}, {"frequency_cm-1": 488, "symmetry": "B1g", "area_percent_of_strongest": 49, "kinetic_energy_and_motion": "O 99%; stretches Y–O"}, {"frequency_cm-1": 488, "symmetry": "B3g", "area_percent_of_strongest": "<1", "kinetic_energy_and_motion": "O 99%; stretches Y–O"}, {"frequency_cm-1": 550, "symmetry": "Ag", "area_percent_of_strongest": 1, "kinetic_energy_and_motion": "O 99%; stretches Y–O"}, {"frequency_cm-1": 551, "symmetry": "B2g", "area_percent_of_strongest": 64, "kinetic_energy_and_motion": "O 98%; stretches Y–O"}], "optical_modes_by_where_symmetry_allows_them": {"Raman": "6Ag + 3B1g + 6B2g + 3B3g", "infrared": "5B1u + 2B2u + 5B3u", "neither Raman nor infrared": "3Au"}, "mean_electronic_permittivity": 3.15}, "ground_state": {"method": "r²SCAN", "program": "dft", "energy_above_hull_meV_per_atom": 19, "magnetic_order": "none"}, "notes_on_the_results": {"notes": ["The line at 411 cm⁻¹ is 82% as strong as the strongest, so a small error could make them change places.", "In the vibration at 259 cm⁻¹, with the largest move of an atom taken as 0.1 Å, the first-order changes of length include −0.04 to +0.04 Å for Y–O (2.23 to 2.26 Å long, and changing most at 2.26) and −0.06 to +0.11 Å for Y–F (2.34 to 2.39 Å long, and changing most at 2.34).", "A separate calculation of its harmonic spectrum, by frozen waves, found no imaginary mode at its own wavevectors.", "The remaining notes are on the crystal's structure and ground state.", "The crystal lies 19 meV per atom above another structure of this formula, a measured one (COD 2106385) in space group R-3m."]}, "run_times": {"this_property": ["r²SCAN DFPT Γ-point phonons, permittivity and Born charges with their ground state (12 atoms, 60 k-points, further k-points of its own for the field's response): 19 s on 16 vCPUs (AMD EPYC).", "r²SCAN DFPT Raman tensors and χ⁽²⁾ with their ground state (12 atoms, 40 k-points, 60-point k-mesh for the density and further k-points of its own for the field's response): 28 s on 16 vCPUs (AMD EPYC).", "Together these used 13 vCPU-minutes."]}}